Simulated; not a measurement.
{"formula": "Sm(IO3)3", "space_group": "P2_1/c", "property": "point defect", "of": {"defect": "Cl on O's site", "site": ["O", "4e", 0.3627, 0.6641, 0.0466]}, "method": {"name": "r²SCAN supercell at one k-point, searched from several starting structures in PBEsol, corrected for its size, and set against HSE06's band edges", "program": "VASP 6.6.1, with our DFT code for the band edges and the permittivity, and pydefect 0.10.1 for the correction"}, "notes": ["The remaining notes are on the crystal's structure and ground state.", "Sm is calculated as trivalent, with its 4f electrons held in the core, so their moment and levels are left out. Its PAW file is pslibrary's, regenerated with an added f projector that was set by agreement with VASP.", "Sm's empty 4f level may really lie below the conduction band, and narrow the gap.", "The gap in r²SCAN is usually too narrow, unless a real 4f level lies inside it.", "The ground state's values with spin–orbit coupling are our DFT code's without it, plus the changes that VASP finds in r²SCAN, since our DFT code can't add it with our PAW files that hold 4f electrons in the core."], "caution": "Some of these results are doubtful; see the notes after them.", "structure": {"cell": {"a": 7.205, "b": 8.596, "c": 13.499, "beta": 99.6}, "sites": [["Sm", "4e", 0.1736, 0.2433, 0.1444], ["I", "4e", 0.1692, 0.7061, 0.112], ["I", "4e", 0.2681, 0.0223, 0.8904], ["I", "4e", 0.3282, 0.544, 0.8578], ["O", "4e", 0.0224, 0.5232, 0.3873], ["O", "4e", 0.0283, 0.1691, 0.4864], ["O", "4e", 0.1478, 0.6919, 0.825], ["O", "4e", 0.1586, 0.5274, 0.1824], ["O", "4e", 0.233, 0.2086, 0.8256], ["O", "4e", 0.3207, 0.0792, 0.0205], ["O", "4e", 0.338, 0.0285, 0.2327], ["O", "4e", 0.3627, 0.6641, 0.0466], ["O", "4e", 0.4745, 0.1727, 0.6354]], "relaxed_in": "r²SCAN", "starting_structure": "a calculated one from the Materials Project"}, "values": {"host_band_gap_eV": 4.99, "stable_charges": null, "transition_levels": [{"charges": "+1/0", "above_valence_band_eV": null, "below_conduction_band_eV": null}, {"charges": "0/-1", "above_valence_band_eV": null, "below_conduction_band_eV": null}], "formation_energy_with_fermi_level_at_valence_band_top_eV": {"+1": -0.03, "0": null, "-1": 5.04}, "formation_energy_with_fermi_level_in_mid_gap_eV": null, "growth_for_these_energies": {"chemical_potentials_from_elements_at_0_K_eV": {"Cl": -1.2, "O": -0.05}, "in_equilibrium_with": ["Cl₂ gas at 1000 K and 1 bar", "I₂ gas at 1000 K and 1 bar", "solid Sm₃IO₈ (structure by analogy)"]}, "unpaired_electrons": {"+1": 0, "0": 1, "-1": 0}}, "ground_state": {"method": "r²SCAN", "program": "our DFT code", "energy_above_hull_meV_per_atom": 6, "magnetic_order_without_4f_moments": "none"}, "notes_on_the_results": {"notes": ["Charges from +1 to −1 were calculated, in a supercell of 104 atoms whose images lie 11.2 Å apart. There, at one mean-value k-point, away from Γ, VASP relaxed twelve defect structures with PBEsol, and then, with r²SCAN, the best at each charge that the defect held. A relaxation stops, often at its first step in the second functional, once it is predicted to gain under 4 meV more in the first or 8 meV in the second, and that gain is counted. One that runs out of steps may have up to 50 meV left. The size correction (after Kumagai and Oba) uses a static permittivity of 7.9 to 9.7 by axis. Of three sites it is on the one that is lowest at a charge of +1, by 0.18 and 0.56 eV in PBEsol. Its other charges were started only there, and on another site its levels may differ. Of the nine sites that O has, only three were calculated.", "Aligned by the mean electrostatic potential, HSE06's valence-band top lies 0.60 eV below r²SCAN's, and its conduction-band bottom 0.37 eV above r²SCAN's, whose gap is 4.03 eV with the supercell's settings. These values leave out spin–orbit coupling, which narrows the ground state's gap by 0.04 eV. The 4f electrons of Sm are held in the core, so any band edge, level or trapping that they would bring is left out. Unless it is said below, a deep level stays put while those edges move, so its depth changes by that edge's shift.", "The charges' crossing (+1/−1) lies 2.53 eV above the valence-band top.", "At a charge of +1, it has 1 I at 2.49 Å, where O had 1 I at 1.81 Å, and lies 0.6 Å off the site, and one I atom has moved 0.7 Å away from the defect's site. At a charge of −1, it has 3 I at 2.78 to 3.11 Å and 6 O at 3.02 to 3.33 Å, where O had 3 I at 1.81 to 2.98 Å and 5 O at 2.79 to 3.31 Å, and lies 0.4 Å off the site, and one I atom has moved 1.0 Å away from the defect's site. At a charge of 0 the defect has the localised electron. 38% of its orbital is on one I, with 42% in all on four O nearby. The I's 3 bonds to O, of 1.78 to 1.92 Å, lengthen by between 0.01 and 0.83 Å. The I moves 0.43 Å relative to those neighbours. A bond breaks between one I and one O, which part from 1.92 to 2.75 Å.", "By these energies the crystal can't form from I₂ and O₂ at 1000 K and 1 bar (−1.06 eV for I and −1.10 eV for O), so the growth that needs the least of those gases is taken, whether or not it is the best. The competing phases have Sm only as trivalent, so a real phase with another valence could raise the defect's least cost.", "The following capture's numbers are only for information, and aren't settled, since the energy of one of its two charges isn't. At a charge of 0 the defect can capture a hole from the valence-band top, which frees 1.80 eV. The atoms then move, by 6.4 amu^½ Å in mass-weighted distance, and give 1.36 eV to phonons, so the emission peaks at 0.44 eV. Of that relaxation, 0.24 eV is the correction for the cell's size, mostly for the ions' polarisation beyond it. The motion and its forces are only those within the cell. By the forces that set off that motion, the phonons' mean energy is 22 meV, and so the Huang–Rhys factor is 61. That makes the band 0.41 eV wide at half its height in the cold, and 0.64 eV at 300 K. The two states' parabolas cross 0.04 eV up, which is the classical barrier to capture without light. Any error in HSE06's gap passes into these energies.", "At a charge of 0 the electron is loosely trapped. In our tests such ones came out up to 1.1 eV deeper than in HSE06, so that charge's energy and levels aren't settled. That charge may be the lowest in mid-gap, so the energy there isn't settled.", "These numbers aren't settled, and are only for information. The charges that came out stable are +1, 0 and −1. With the Fermi level at the valence-band top, the formation energy came out at 1.78 eV at a charge of 0. A localised carrier's energy is from an orbital of the distorted cell without it, and moves with its band edge from r²SCAN to HSE06. Counted from the valence-band top, the runs put the level (+1/0) at 1.80 eV and the level (0/−1) at 3.26 eV. In mid-gap the formation energy came out at 1.78 eV.", "With the Fermi level less than 0.03 eV above the valence-band top its energy is below zero, so it would form until it had pushed the Fermi level back.", "Only the nearest neighbours are listed, so longer bonds may be left out. HSE06 often makes so wide a gap too narrow, by a few tenths of an eV or, in the widest, by over 2 eV, so levels may lie further from one edge or both than is given, and one just inside the true gap may be missed. The edges' error also passes into the formation energies of charged states, and of those with a shallow or localised carrier.", "The remaining notes are on the crystal's structure and ground state.", "The crystal lies 6 meV per atom above another structure of this formula, one built by analogy with a form of PrI₃O₉, in space group P2_1/c too but with its atoms arranged differently."], "on_the_method": {"known_error": "Twenty donors' levels were 0.15 eV from measured ones on average, but the seven deeper than 0.1 eV were 0.4 off and the worst 1.4; formation energies were 0.5 eV off for Schottky and Frenkel pairs, nearly all in halides, and a like calculation of neutral oxygen vacancies was 0.8 eV off."}}, "run_times": {"this_property": ["Our DFT code, r²SCAN single point (52 atoms, 18 k-points): 10 s on 16 vCPUs (AMD EPYC).", "Our DFT code, HSE06 single point with band energies (52 atoms, 8 k-points, bands at 1 k-point): 6.9 min on 32 vCPUs (Intel Xeon).", "Our DFT code, r²SCAN single point with band energies (52 atoms, 24 k-points, bands at 4 k-points): 12 s on 16 vCPUs (AMD EPYC).", "Our DFT code, r²SCAN DFPT Γ-point phonons, permittivity and Born charges with their ground state (52 atoms, 18 k-points): 83 min on 16 vCPUs (AMD EPYC).", "pydefect, finite-size charge corrections, 17 runs: 1 to 4 s each on 4 vCPUs (AMD EPYC), summing to 41 s.", "Its runs, timed or not, include those on the perfect crystal, and any on an element, but not those behind its hull of competing phases."]}}